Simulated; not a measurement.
{"formula": "Li2MoO4", "space_group": "R-3", "property": "relaxed structure and ground state", "method": {"name": "LAK", "program": "VASP 6.6.1", "in_general": "The crystal is relaxed with density functional theory in VASP, a plane-wave PAW code, using LAK, a meta-GGA functional, with spin. DFT starts from a learned potential's guess (PET-MAD or PET-OMat) where that lies near the starting structure, and from the starting structure too where the guess goes far. A few collinear magnetic orders are tried wherever a moment survives, and the relaxation keeps the starting symmetry unless such an order lowers it. All this is at 0 K, for perfectly ordered crystals, without zero-point energy, spin–orbit coupling, a Hubbard U or long-range dispersion forces. VASP gives the energies, forces and stresses, and our own optimiser moves the atoms and the cell, with the stress corrected for the finite cutoff."}, "values": {"volume_Å3_per_atom": 13.41, "density_g_per_cm3": 3.08, "formation_energy_eV_per_atom": -2.398, "band_gap_eV": 4.82, "least_direct_gap_eV": 4.86, "magnetic_order": "none"}, "structure": {"cell": {"a": 14.305, "c": 9.532}, "sites": [["Li", "18f", 0.019, 0.2114, 0.414], ["Li", "18f", 0.0225, 0.2138, 0.0853], ["Mo", "18f", 0.0189, 0.2144, 0.7493], ["O", "18f", 0.001, 0.3281, 0.7481], ["O", "18f", 0.0875, 0.2134, 0.5948], ["O", "18f", 0.0892, 0.2149, 0.9035], ["O", "18f", 0.0976, 0.2088, 0.2499]], "relaxed_in": "LAK", "starting_structure": "a measured one from the Crystallography Open Database", "before_relaxation": {"space_group": "R-3", "cell": {"a": 14.318, "c": 9.576}, "sites": [["Li", "18f", 0.0194, 0.2117, 0.4139], ["Li", "18f", 0.0242, 0.2136, 0.0851], ["Mo", "18f", 0.0193, 0.2151, 0.7494], ["O", "18f", 0.0019, 0.3283, 0.7487], ["O", "18f", 0.0875, 0.2138, 0.5965], ["O", "18f", 0.0889, 0.2145, 0.9019], ["O", "18f", 0.0996, 0.2098, 0.2502]]}}, "measured": ["Measured at 150 K: a = 14.318 Å and c = 9.576 Å (Yip et al., Dalton Transactions, 2009; COD 7024042). The relaxed volume is 0.6% smaller. In the measured cell, the relaxed fractional coordinates put every atom within 0.03 Å of its measured place."], "notes_on_the_results": {"notes": ["Relaxed Li₂MoO₄: space group R-3, 42 atoms in the primitive cell, 13.41 Å³ per atom, 3.08 g/cm³", "Neighbours: Li1 and Li2 have 4 O at 1.92 to 1.98 Å [LiO₄ tetrahedron, angles 101 to 116°]. Mo has 4 O (3 at 1.77 and 1 at 1.78 Å) [MoO₄ tetrahedron]. O1, O2, O3 and O4 have 1 Mo at 1.77 to 1.78 Å and 2 Li at 1.92 to 1.98 Å. The shortest Li–Li distance is 3.13 Å and Li–Mo 3.20 Å.", "Formation energy: −2.398 eV per atom, from bcc Li (space group Im-3m), bcc Mo (space group Im-3m) and O₂ molecules.", "Magnetism: no moments survive from a start with parallel spins.", "Band gap (LAK): 4.82 eV, indirect, from a point near k = (0, 0, 0.12) to a point near the zone-boundary point k = (1, 0, 0). The least direct gap is 4.86 eV, at a point near k = (0, 0.92, 0.03). Here k is in the reciprocal axes of the conventional cell."]}, "run_times": {"this_calculation": ["The learned potential PET-MAD, first guess at the structure, which DFT may not use (42 atoms): 11 s on 4 vCPUs (AMD EPYC).", "VASP, LAK single point, 2 runs (42 atoms): 6.1 min (2×2×2 k-mesh, spin-polarised, light settings) and 10 min (54 k-points) on 16 vCPUs.", "The learned potential PET-OMat, finite-difference Hessian to precondition DFT's relaxation (42 atoms): 14 s on 4 vCPUs (AMD EPYC).", "VASP, LAK relaxation (42 atoms, 2×2×2 k-mesh, 10 steps): 32 min on 16 vCPUs (Intel Xeon).", "VASP, LAK single point with band energies (42 atoms, 3×3×3 k-mesh, bands at 116 k-points): 56 min on 16 vCPUs (Intel Xeon).", "Together these used 28 vCPU-hours."]}}